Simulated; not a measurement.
{"formula": "ZnV3O7", "space_group": "P-1", "property": "core-level binding energy in X-ray photoemission", "of": {"line": "Zn 2p3/2"}, "method": {"name": "HSE06 without the valence electrons' spin–orbit coupling, with a core electron taken out of one atom in a supercell of 88 atoms, and the valence electrons relaxed (ΔSCF)", "program": "dft", "known_error": "In our tests without moments, this calculation in HSE06 put 15 measured lines of elements past Ti too low by 0.4 to 2.8 eV, so only differences between one element's crystals should be set against measurements."}, "notes": ["Counted from the valence band's top, an energy tells as much of that top as of the atom's charge, and a spectrum that is counted from the Fermi level would lie higher.", "The energies are the calculation's own, with no measured line to set their scale. In the supercell, the DFT code's search for a lower state of the electrons was off. Satellites, vibrations and surfaces are left out.", "The remaining notes are on the crystal's structure and ground state.", "r²SCAN+U can choose the wrong magnetic order, or give one to a crystal that really has none.", "A U can give moments to a compound with one d electron that really has none, as it does the metal SrVO₃, and VO₂, whose ions really pair."], "structure": {"cell": {"a": 6.516, "b": 6.592, "c": 6.627, "alpha": 71.08, "beta": 71.4, "gamma": 72.09}, "sites": [["Zn", "2i", 0.1457, 0.127, 0.1158], ["V", "2i", 0.1234, 0.2755, 0.5758], ["V", "2i", 0.2791, 0.5852, 0.1289], ["V", "2i", 0.4236, 0.8543, 0.7079], ["O", "2i", 0.011, 0.3271, 0.8739], ["O", "2i", 0.117, 0.9879, 0.6752], ["O", "2i", 0.1685, 0.5805, 0.4439], ["O", "2i", 0.2568, 0.2632, 0.2614], ["O", "2i", 0.3343, 0.877, 0.0004], ["O", "2i", 0.4151, 0.5501, 0.8365], ["O", "2i", 0.4458, 0.1655, 0.5775]], "relaxed_in": "r²SCAN+U (U = 1 eV on V)", "starting_structure": "a guess, made by putting other elements into another crystal's structure, and relaxing or resizing it with learned potentials"}, "values": {"binding_energy_from_the_valence_band_top_eV": 1017.06, "counted_from": "the valence band's top"}, "ground_state": {"method": "r²SCAN+U", "program": "dft", "energy_above_hull_meV_per_atom": 89, "magnetic_order": "ferrimagnetic"}, "notes_on_the_results": {"notes": ["The same calculation in plain r²SCAN gives 1023.77 eV. Part of that difference is the core's own, and alike in all of the element's crystals.", "The spins were started in the crystal's ferrimagnetic order, but without its U.", "The hole leaves the supercell charged. The DFT code adds 0.34 eV for its periodic images, with the electrons' permittivity of 3.8 to 8.2 that it gives in PBEsol+U.", "The remaining notes are on the crystal's structure and ground state.", "The crystal's relaxation began in space group R-3 with 22 atoms in the primitive cell, and didn't keep that symmetry."]}, "run_times": {"this_property": ["HSE06 single point (22 atoms, 32 k-points, spin-polarised): 6.7 min on 16 vCPUs (AMD EPYC).", "PBEsol+U DFPT permittivity and Born charges with their ground state (22 atoms, 150 k-points, further k-points of its own for the field's response, spin-polarised): 2.1 min on 16 vCPUs (AMD EPYC).", "pydefect, image-charge correction: 2 s on 4 vCPUs (AMD EPYC).", "HSE06 ΔSCF core-level binding energy from a ground state and a core-hole run (88 atoms, 8 k-points, spin-polarised): 2.5 h on 32 vCPUs (Intel Xeon).", "r²SCAN+U single point (22 atoms, 32 k-points, spin-polarised): 25 s on 16 vCPUs (Intel Xeon).", "r²SCAN single point (22 atoms, 32 k-points, spin-polarised): 13 s on 16 vCPUs (AMD EPYC).", "r²SCAN ΔSCF core-level binding energy from a ground state and a core-hole run (88 atoms, 8 k-points, spin-polarised): 4.5 min on 16 vCPUs (AMD EPYC).", "Together these used 84 vCPU-hours."]}}